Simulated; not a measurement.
{"formula": "La2YScO6", "space_group": "P2_1/c", "property": "effective masses", "method": {"name": "r²SCAN without spin–orbit coupling or phonons, as the bare bands' conductivity masses, averaged over each edge's carriers at 300 K", "program": "The DFT code and BoltzTraP2 26.3.1", "known_error": "We have no test on bands as narrow as its holes', whose masses depend strongly on the functional, and whose real carriers often hop as small polarons, while in our tests the electrons' masses of 12 semiconductors were 8% off HSE06's."}, "notes": ["A carrier's mass is the harmonic mean over directions.", "The distance to the next band is the least at one k-point, among the states within 0.1 eV of the edge.", "Coordinates of k are in the reciprocal axes of the conventional cell.", "The remaining notes are on the crystal's structure and ground state.", "The gap in r²SCAN is typically 20 to 30% too narrow, by our tests."], "values": {"electron_mass_mₑ": 1.9, "electron_masses_by_direction_mₑ": {"along b": 1.5, "at 4° from the normal to the ab plane": 1.6, "at 4° from a": 4.1}, "electron_density_of_states_mass_mₑ": 2.0, "effective_density_of_conduction_states_at_300_K_per_cm3": 6.9e+19, "conduction_bottom_at": "Γ", "distance_to_the_next_conduction_band_eV": 0.26, "hole_mass_mₑ": 3.1, "hole_masses_by_direction_mₑ": {"at 11° from a": 2.6, "along b": 3.1, "at 11° from the normal to the ab plane": 4.1}, "hole_density_of_states_mass_mₑ": 6.9, "effective_density_of_valence_states_at_300_K_per_cm3": 4.5e+20, "valence_top_at": "near k = (0.29, 0.13, −0.33)", "distance_to_the_next_valence_band_eV": 0.0}, "structure": {"cell": {"a": 5.776, "b": 5.957, "c": 10.094, "beta": 124.6}, "sites": [["La", "4e", 0.264, 0.0488, 0.7496], ["Y", "2a", 0, 0, 0], ["Sc", "2d", 0.5, 0, 0.5], ["O", "4e", 0.1428, 0.0466, 0.2583], ["O", "4e", 0.266, 0.6915, 0.06], ["O", "4e", 0.374, 0.2056, 0.0631]], "relaxed_in": "r²SCAN", "starting_structure": "a calculated one from the Alexandria database"}, "ground_state": {"method": "r²SCAN", "program": "dft", "energy_above_hull_meV_per_atom": 21, "magnetic_order": "none"}, "run_times": {"this_property": ["r²SCAN single point with band energies, 5 runs (20 atoms, 36 k-points): from 13 s (bands at 63 k-points) to 29 s (bands at 320 k-points) on 16 vCPUs (AMD EPYC), summing to 1.9 min.", "r²SCAN single point with band energies (20 atoms, 36 k-points, bands at 1 k-point): 16 s on 4 vCPUs (AMD EPYC).", "BoltzTraP2, band interpolation and Boltzmann transport (20 atoms, 12 bands, 566 irreducible k-points): 9 s on 4 vCPUs (AMD EPYC).", "Together these used 31 vCPU-minutes."]}}